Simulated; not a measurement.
{"formula": "Sr4Pt3Bi8", "space_group": "P-4m2", "property": "Bader charges", "method": {"name": "r²SCAN+rVV10, with Bader's analysis of the density", "program": "our DFT code", "known_error": "In our tests on over 100 crystals, our DFT code's and VASP's mean charges of an element differed by 0.01 e in the median, and by about 0.3 e at most, in perchlorates, where our DFT code's match a calculation with all the electrons."}, "notes": ["Sites are numbered by element in the order of the structure's list, and are given only where an element's atoms differ by 0.05 e or more.", "A Bader charge is not an oxidation state: in a salt it's usually smaller, and in an alloy it also counts how the atoms share the space.", "Our own script averages the atoms' charges, and gives any maximum of the density on a bond between two like atoms of a non-metal or metalloid to those atoms.", "Electrons between the atoms, as in an electride, count as an atom's unless the density has a maximum there.", "The values leave out spin–orbit coupling."], "values": {"mean_charges_e": {"Sr": 1.37, "Pt": -1.01, "Bi": -0.31}, "charges_of_unlike_sites_e": {"Pt1": -0.93, "Pt2": -0.93, "Pt3": -1.15, "Bi1": -0.57, "Bi2": -0.58, "Bi3": -0.26, "Bi4": 0.16}, "mean_basin_volumes_Å3": {"Sr": 19.6, "Pt": 25.5, "Bi": 36.5}}, "structure": {"cell": {"a": 4.695, "c": 20.287}, "sites": [["Sr", "2g", 0, 0.5, 0.1198], ["Sr", "2g", 0, 0.5, 0.6176], ["Pt", "1a", 0, 0, 0], ["Pt", "1b", 0.5, 0.5, 0], ["Pt", "1c", 0.5, 0.5, 0.5], ["Bi", "2e", 0, 0, 0.2493], ["Bi", "2f", 0.5, 0.5, 0.2501], ["Bi", "2g", 0, 0.5, 0.4353], ["Bi", "2g", 0, 0.5, 0.9272]], "relaxed_in": "r²SCAN+rVV10", "starting_structure": "a calculated one from the Alexandria database"}, "ground_state": {"method": "r²SCAN+rVV10", "program": "our DFT code", "energy_above_hull_meV_per_atom": 82, "magnetic_order": "none"}, "run_times": {"this_property": ["Our DFT code, r²SCAN+rVV10 single point with Bader charges (15 atoms, 256 k-points): 20 s on 16 vCPUs (AMD EPYC)."]}}